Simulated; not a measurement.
{"formula": "HfZrGe", "space_group": "I4/mmm", "property": "electric field gradients and quadrupole couplings", "method": {"name": "r²SCAN", "program": "dft", "known_error": "In our tests on 74 crystals, 83 quadrupole couplings of various elements lay typically 10% from the measured ones, and within 25% four times in five, though small ones can be far off."}, "notes": ["The gradients are for atoms at rest. Vzz is the tensor's principal value of largest size. A coupling is the size of eQVzz/h, for the isotope's tabulated quadrupole moment Q (Stone, IAEA, INDC(NDS)-0833, 2021).", "Spin–orbit coupling is left out, which can move the gradients at and beside Hf. In our tests it moved some heavy elements' by next to nothing, and Bi's in Bi₂Se₃ by over half."], "caution": "Some of these results are doubtful; see the notes after them.", "values": {"sites": {"Hf": {"Vzz_1e21_V_per_m2": -22.0, "asymmetry": 0.66, "isotope": "177Hf", "quadrupole_coupling_size_MHz": 1797, "highest_NQR_line_MHz": 367}, "Zr": {"Vzz_1e21_V_per_m2": -6.32, "asymmetry": 0.0, "isotope": "91Zr", "quadrupole_coupling_size_MHz": 26.9, "highest_NQR_line_MHz": 8.06}, "Ge": {"Vzz_1e21_V_per_m2": -1.41, "asymmetry": 0.0, "Vzz_axis": "along c (towards a neighbouring Zr)", "isotope": "73Ge", "quadrupole_coupling_size_MHz": 6.69, "highest_NQR_line_MHz": 1.11}}}, "structure": {"cell": {"a": 3.931, "c": 15.317}, "sites": [["Hf", "4c", 0, 0.5, 0], ["Zr", "4e", 0, 0, 0.1793], ["Ge", "4e", 0, 0, 0.363]], "relaxed_in": "r²SCAN", "starting_structure": "a calculated one from the Alexandria database"}, "ground_state": {"method": "r²SCAN", "program": "dft", "energy_above_hull_meV_per_atom": 84, "magnetic_order": "none"}, "notes_on_the_results": {"notes": ["By Löwdin's projections, Ge's p orbital along the axis of Vzz holds 1.11 electrons, and the two across it 1.07 each on average. These counts move charge from anions to cations, so they compare only between sites with like neighbours, and to about 0.03 electron. In our tests an imbalance of under 0.2 electron followed the gradient poorly.", "At Hf and Zr, a coarser mesh of k-points may change the gradient by up to a quarter, or by 0.04 × 10²¹ V/m² where it is small.", "The remaining notes are on the crystal's structure and ground state.", "The crystal lies 84 meV per atom above another structure of this formula, one from Alexandria in space group P-62m."]}, "run_times": {"this_property": ["r²SCAN single point with electric field gradients (6 atoms, 3,456 k-points): 8 s on 16 vCPUs (AMD EPYC).", "r²SCAN single point with electric field gradients (6 atoms, 1,728 k-points): 40 s on 4 vCPUs (Intel Xeon).", "r²SCAN single point (6 atoms, 800 k-points): 45 s on 4 vCPUs (Intel Xeon).", "Together these used 7.8 vCPU-minutes."]}}